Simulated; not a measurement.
{"formula": "Mg3ZnS4", "space_group": "P-43m", "property": "band gap", "method": {"name": "HSE06, without phonons or spin–orbit coupling, but for the values that name the coupling", "program": "dft"}, "structure": {"cell": {"a": 5.594}, "sites": [["Mg", "3c", 0, 0.5, 0.5], ["Zn", "1a", 0, 0, 0], ["S", "4e", 0.2435, 0.2435, 0.2435]], "relaxed_in": "r²SCAN", "starting_structure": "a calculated one from the Alexandria database"}, "values": {"band_gap_eV": 4.1, "gap_type": "direct", "valence_top_at": "Γ", "conduction_bottom_at": "Γ", "least_direct_gap_eV": 4.1, "band_gap_with_spin_orbit_eV": 4.07}, "ground_state": {"method": "r²SCAN", "program": "dft", "energy_above_hull_meV_per_atom": 35, "band_gap_eV": 3.58, "magnetic_order": "none"}, "notes_on_the_results": {"notes": ["The gap with spin–orbit coupling is HSE06's, less the 0.03 eV that the coupling takes from the gap in r²SCAN on this structure."], "on_the_method": {"known_error": "In our tests on crystals other than halides to which it gave 4 to 6 eV, HSE06 missed 14 measured band gaps by 0.4 eV on average, nearly always too narrow, and 28 edges of absorption by as much, either way."}}, "run_times": {"this_property": ["HSE06 single point (8 atoms, 32 k-points): 6 s on 16 vCPUs (AMD EPYC).", "r²SCAN+SOC single point with band energies (8 atoms, 54 k-points, with a search for the band edges over many further k-points): 25 s on 16 vCPUs (AMD EPYC).", "Together these used 8.3 vCPU-minutes.", "Of these, the runs added for a study of the band edges with spin–orbit coupling (methods run: r²SCAN+SOC) used 6.7 vCPU-minutes.", "A calculation may also rest on runs that weren't added for it."]}}